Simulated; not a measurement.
{"formula": "Rb3FeSe4", "space_group": "C2", "property": "band gap", "method": {"name": "HSE06, without phonons or spin–orbit coupling", "program": "dft", "known_error": "In our tests on 44 magnetic insulators of 3d metals, HSE06 missed the measured gap, mostly an edge of absorption, by 0.7 eV on average, and was usually too wide."}, "notes": ["Whether the gap is direct is judged in the zone of the magnetic cell, which is twice as large as the crystal's primitive cell and folds its bands.", "HSE06 can open a false gap in a magnetic chalcogenide, pnictide or intermetallic compound of V, Cr, Fe, Co or Ni that is really a metal, or make a real gap far too wide: in one of our tests three times the measured one.", "The remaining notes are on the crystal's structure and ground state.", "r²SCAN+rVV10 can choose the wrong magnetic order, or give one to a crystal that really has none."], "values": {"band_gap_eV": 1.74, "gap_type": "direct", "least_direct_gap_eV": 1.74}, "structure": {"cell": {"a": 14.009, "b": 6.813, "c": 5.639, "beta": 103.04}, "sites": [["Rb", "2a", 0, 0, 0], ["Rb", "4c", 0.2068, 0.3272, 0.7566], ["Fe", "2b", 0, 0.6764, 0.5], ["Se", "4c", 0.0598, 0.4859, 0.1882], ["Se", "4c", 0.1464, 0.8405, 0.6529]], "relaxed_in": "r²SCAN+rVV10", "starting_structure": "a calculated one from the Alexandria database"}, "ground_state": {"method": "r²SCAN+rVV10", "program": "dft", "energy_above_hull_meV_per_atom": 65, "band_gap_eV": 1.0, "magnetic_order": "antiferromagnetic"}, "notes_on_the_results": {"notes": ["The remaining notes are on the crystal's structure and ground state.", "The crystal's relaxation began in space group Imm2 with 8 atoms in the primitive cell, and didn't keep that symmetry."]}, "run_times": {"this_property": ["HSE06 single point with band energies (16 atoms, 18 k-points, bands at 4 k-points, spin-polarised): 1.8 min on 16 vCPUs (Intel Xeon).", "PBEsol+U single point (16 atoms, 9 k-points, spin-polarised): 15 s on 4 vCPUs (Intel Xeon).", "PBEsol+U single point (16 atoms, 9 k-points, spin-polarised): 29 s on 16 vCPUs (Intel Xeon).", "HSE06 single point with band energies (16 atoms, 18 k-points, bands at 4 k-points, spin-polarised): 30 min on 16 vCPUs (Intel Xeon).", "HSE06 single point with band energies (16 atoms, 18 k-points, bands at 4 k-points, spin-polarised): 9.8 min on 32 vCPUs (Intel Xeon).", "PBEsol+U search for the lowest filling of the orbitals (16 atoms, 9 k-points, spin-polarised, light settings): 17 s on 4 vCPUs (Intel Xeon).", "Together these used 14 vCPU-hours."]}}